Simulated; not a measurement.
{"formula": "Li4PdGeO6", "space_group": "C2", "property": "band gap", "method": {"name": "HSE06, without phonons or spin–orbit coupling, but for the values that name the coupling", "program": "dft", "known_error": "We have no test on such crystals, and in our tests on nine compounds of Pd, Pt or Ir without moments, none an oxide, fluoride or chloride, HSE06 missed the measured gap by 0.3 eV on average, either way."}, "notes": ["If this gap lies between the filled and the empty d levels of Pd, excitations within that shell can absorb light far below it.", "HSE06's band edges were sought on its k-mesh, at points where the ground state's bands lie at or near their edges, and where its own levels pointed to a narrower gap. So a place that symmetry doesn't fix is usually taken from those bands, and is only rough.", "Coordinates of k are in the reciprocal axes of the conventional cell."], "structure": {"cell": {"a": 5.036, "b": 8.715, "c": 5.054, "beta": 109.6}, "sites": [["Li", "2a", 0, 0, 0], ["Li", "2a", 0, 0.3241, 0], ["Li", "2a", 0, 0.6672, 0], ["Li", "2b", 0, 0.1629, 0.5], ["Pd", "2b", 0, 0.8299, 0.5], ["Ge", "2b", 0, 0.4961, 0.5], ["O", "4c", 0.2224, 0.6557, 0.7299], ["O", "4c", 0.2359, 0.4896, 0.2746], ["O", "4c", 0.243, 0.3438, 0.7281]], "relaxed_in": "r²SCAN", "starting_structure": "a calculated one from the Open Quantum Materials Database"}, "values": {"band_gap_eV": 3.71, "gap_type": "indirect", "valence_top_at": "zone-boundary point k = (0, 1, 0)", "conduction_bottom_at": "zone-boundary point k = (0, 1, 0.5)", "least_direct_gap_eV": 3.95, "least_direct_gap_at": "near k = (0.43, 0.04, −0.38)", "band_gap_with_spin_orbit_eV": 3.71}, "ground_state": {"method": "r²SCAN", "program": "dft", "energy_above_hull_meV_per_atom": 0, "band_gap_eV": 2.37, "magnetic_order": "none"}, "notes_on_the_results": {"notes": ["Spin–orbit coupling doesn't change the gap in r²SCAN on this structure, and so is taken not to change HSE06's."]}, "run_times": {"this_property": ["HSE06 single point with band energies (12 atoms, 100 k-points, bands at 7 k-points): 21 s on 16 vCPUs (AMD EPYC).", "r²SCAN+SOC single point with band energies (12 atoms, 100 k-points, with a search for the band edges over many further k-points): 13 s on 16 vCPUs (AMD EPYC).", "Together these used 9.1 vCPU-minutes.", "Of these, the runs added for a study of the band edges with spin–orbit coupling (methods run: r²SCAN+SOC) used 3.5 vCPU-minutes.", "A calculation may also rest on runs that weren't added for it."]}}